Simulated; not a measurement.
{"formula": "Li3CrPu2S6", "space_group": "C2/m", "property": "band gap", "method": {"name": "HSE06, without phonons or spin–orbit coupling", "program": "dft", "known_error": "We have no test on such magnets, and in our tests on four magnetic dioxides of actinides HSE06 missed the measured gap by 0.3 eV on average."}, "notes": ["Whether the gap is direct is judged in the zone of the magnetic cell, which is twice as large as the crystal's primitive cell and folds its bands.", "HSE06 can open a false gap in a magnetic chalcogenide, pnictide or intermetallic compound of V, Cr, Fe, Co or Ni that is really a metal, or make a real gap far too wide: in one of our tests three times the measured one.", "HSE06 with spin–orbit coupling isn't set up here for magnets.", "Spin–orbit coupling, which is left out, splits a partly filled f shell, and may change this gap markedly.", "The remaining notes are on the crystal's structure and ground state.", "A partly filled 5f shell has several states in r²SCAN, and a calculation can end in one that is up to 0.1 eV per atom above the lowest, with another gap and another ranking of the magnetic orders.", "r²SCAN puts the filled 5f levels of plutonium too high and the empty ones too low, so the real gap may be much wider than r²SCAN's.", "r²SCAN can choose the wrong magnetic order, or give one to a crystal that really has none."], "caution": "The crystal's structure or ground state is in some doubt; see the notes after the results.", "structure": {"cell": {"a": 6.721, "b": 11.607, "c": 6.462, "beta": 109.39}, "sites": [["Li", "2a", 0, 0, 0], ["Li", "4g", 0, 0.3568, 0], ["Cr", "2d", 0, 0.5, 0.5], ["Pu", "4h", 0, 0.1697, 0.5], ["S", "4i", 0.2722, 0, 0.7324], ["S", "8j", 0.229, 0.3501, 0.7457]], "relaxed_in": "r²SCAN", "starting_structure": "a calculated one from the Alexandria database"}, "values": {"band_gap_eV": 1.76, "gap_type": "direct", "least_direct_gap_eV": 1.76, "band_gap_with_spin_orbit_eV": null}, "ground_state": {"method": "r²SCAN", "program": "dft", "energy_above_hull_meV_per_atom": 54, "band_gap_eV": 0.51, "magnetic_order": "antiferromagnetic", "kind_of_order_is_decided_in_this_method": false}, "notes_on_the_results": {"notes": ["The remaining notes are on the crystal's structure and ground state.", "The ground state's moments on plutonium are the spins alone, without the orbital moments that spin–orbit coupling brings. The real moments on plutonium, and their order, may be quite different, or they may vanish.", "The magnetic order is undecided, since the states that were compared may fill their orbitals differently.", "In rougher runs, whose k-points may differ, another magnetic order lies only 0.8 meV per Cr or Pu atom above the one that is given, and has a gap in r²SCAN that is about 0.3 eV wider.", "An earlier run with moments ended about 23 meV per atom below the ground state that is given, in a state of the electrons that the final runs didn't find again. So the crystal's energy is probably too high by about that, and the differences between its magnetic orders are in doubt."]}, "run_times": {"this_property": ["HSE06 single point with band energies, 2 runs (24 atoms, 18 k-points, bands at 5 k-points, spin-polarised): 10 to 12 min each on 16 vCPUs (Intel Xeon).", "PBEsol+U single point, with its SCF unconverged (24 atoms, 9 k-points, spin-polarised): 68 s on 4 vCPUs (Intel Xeon).", "PBEsol+U single point, 2 runs (24 atoms, 9 k-points, spin-polarised): 20 s to 2.5 min each on 4 vCPUs (Intel Xeon).", "PBEsol+U search for the lowest filling of the orbitals (24 atoms, 9 k-points, spin-polarised, light settings): 2.3 min on 4 vCPUs (Intel Xeon).", "Together these used 6.5 vCPU-hours."]}}